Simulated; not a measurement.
{"series": "O in place of P at the dislocations of InP", "what_changes": "the dislocation", "about": "These values are gathered from the members' own records, and the series may have further members that aren't given here. A pair of members is compared in the methods that have both. The methods disagree on it if two put it in opposite orders, each by more than any stated margin, and it's otherwise too close to tell if one is within that margin. Signs are counted likewise. A percentage is null where the mean size is within the margin. Agreement between methods doesn't show that they're right.", "quantities": [{"quantity": "the binding energy at the best place found, with the Fermi level at mid-gap unless a note says otherwise, in eV (positive for attraction)", "methods_and_checks": ["Plane-wave PAW DFT, on periodic arrays of dislocations 1 to 4 nm apart. r²SCAN relaxed the structures, and the other methods are single points. This kind of calculation missed its small check against measurements. In Si, r²SCAN binds neutral O 44% and neutral B 90% more strongly than measured, and neutral Au 53% more weakly, though measurements average over sites. A weaker check of sites, mostly against images of nitride alloys, passed with 9 of 10: in eight cases in GaN, AlN and diamond (four from one experiment) r²SCAN puts the solute on the observed side of the core, as its size alone would, and in GaN it picks the dislocation that gathers more Al, but not the one that gathers more Mg. Binding energies in other hosts, and the charge levels, are unchecked."], "members": [{"member": "30° Shockley partial (In core)", "note": "Its charge is +1 at the core and +1 in the perfect crystal. Its Fermi level is 65% of the way up the gap. Its record lists doubts.", "r²SCAN": 0.77, "HSE06": 0.81, "dielectric-dependent r²SCAN hybrid": 0.8}, {"member": "30° Shockley partial (P core)", "note": "Its charge is −1 at the core and +1 in the perfect crystal. Its record lists doubts.", "r²SCAN": 1.03, "HSE06": 0.9, "dielectric-dependent r²SCAN hybrid": 1.07}, {"member": "90° Shockley partial (In core; double period)", "note": "Its charge is +1 at the core and +1 in the perfect crystal. Its Fermi level is 64% of the way up the gap. Its record lists doubts.", "r²SCAN": 0.96, "HSE06": 1.02, "dielectric-dependent r²SCAN hybrid": 1.01}, {"member": "90° Shockley partial (P core; double period)", "note": "Its charge is −1 at the core and +1 in the perfect crystal. Its record lists doubts.", "r²SCAN": 1.25, "HSE06": 1.13, "dielectric-dependent r²SCAN hybrid": 1.31}, {"member": "perfect 60° dislocation (In core)", "note": "Its charge is +1 at the core and +1 in the perfect crystal. Its record lists doubts.", "r²SCAN": 0.75, "HSE06": 0.79, "dielectric-dependent r²SCAN hybrid": 0.78}, {"member": "perfect 60° dislocation (P core)", "note": "Its charge is +1 at the core and +1 in the perfect crystal. Its Fermi level is 63% of the way up the gap. Its record lists doubts.", "r²SCAN": 1.71, "HSE06": 1.9, "dielectric-dependent r²SCAN hybrid": 1.86}, {"member": "Lomer edge dislocation (In core)", "note": "Its charge is +1 at the core and +1 in the perfect crystal. Its record lists doubts.", "r²SCAN": 1.62, "HSE06": 1.7, "dielectric-dependent r²SCAN hybrid": 1.7}, {"member": "Lomer edge dislocation (P core)", "note": "Its charge is +1 at the core and +1 in the perfect crystal. Its record lists doubts.", "r²SCAN": 1.36, "HSE06": 1.39, "dielectric-dependent r²SCAN hybrid": 1.41}, {"member": "perfect screw dislocation (glide set)", "note": "Its charge is +1 at the core and +1 in the perfect crystal.", "r²SCAN": 1.25, "HSE06": 1.4, "dielectric-dependent r²SCAN hybrid": 1.38}], "agreement": {"margin": 0.03, "all methods": {"on_each_member's_sign": {"agree": 9, "disagree": 0}, "on_each_pair's_order": {"agree": 32, "disagree": 1, "too_close_to_tell": 3}}, "HSE06 against r²SCAN": {"on_each_member's_sign": {"agree": 9, "disagree": 0}, "on_each_pair's_order": {"agree": 32, "disagree": 1, "too_close_to_tell": 3}, "mean_difference": 0.0378, "mean_absolute_difference_as_percent_of_the_mean_size": 7.9, "mean_absolute_difference_in_changes_between_members_as_percent_of_their_mean_size": 29.8}, "dielectric-dependent r²SCAN hybrid against r²SCAN": {"on_each_member's_sign": {"agree": 9, "disagree": 0}, "on_each_pair's_order": {"agree": 33, "disagree": 0, "too_close_to_tell": 3}, "mean_difference": 0.0689, "mean_absolute_difference_as_percent_of_the_mean_size": 5.8, "mean_absolute_difference_in_changes_between_members_as_percent_of_their_mean_size": 11.7}}}]}